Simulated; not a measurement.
{"formula": "Ni2P2Se3S3", "space_group": "P1", "property": "lattice thermal conductivity", "of": {"temperature_K": 600}, "method": {"name": "the phonons' Boltzmann equation with three-phonon, four-phonon and isotope scattering but none by spins, and wave-like tunnelling between branches, on forces from r²SCAN+rVV10", "program": "The DFT code, phono3py 4.13 and FourPhonon 1.3, with our own scripts for the force constants", "known_error": "In our test of r²SCAN+rVV10 near 300 K on 14 crystals of layers or chains, and none of molecules, it was typically a factor of 1.4 from the measured value, and mostly too high. None of those was a metal or a magnet, or held hydrogen."}, "notes": ["Se and S are ordered here on sites with like surroundings, over which a real sample may mix them at random. The conductivity is the ordered model's. Scattering by disorder is left out, so the disordered alloy's may be several times lower, above all where it mixes unlike masses.", "The conductivity is a mean over directions, for the perfect lattice as it is at 0 K, whether or not that survives to this temperature.", "The force constants were fitted to the forces in 142 randomly displaced supercells, with Born charges found by perturbation theory with PBEsol+U, on the crystal as relaxed in that, with a U of 6.2 eV on Ni.", "Across weak bonds the value is the least sure: in three layered crystals, other random supercells moved it by 11 to 24%, and the ratio of the best direction to the worst by up to 37%.", "The forces are those of the antiferromagnetic state that was calculated, at 0 K. Heat that the spins carry is left out, and so is their scattering of phonons. That scattering would lower the lattice's part, above all where the spins are disordered. In our test at 300 K, MnF₂, MnO and MnTe, and NiO and Fe₂O₃ with a U, came out at 0.7 to 1.4 times their measured conductivities, but Cr₂O₃ at 3.4 times.", "The strongest bonds set the cubic forces' share, which says little of a loosely held atom.", "The carriers' medians are weighted by the heat that each mode carries, and that of the free path needn't be the product of the other two. These medians follow whichever modes still carry the heat, so more scattering can raise them.", "The carriers' speed along a direction is only its part that way, and the figures that name no direction are of the mean.", "Branches are counted from the lowest at each wavevector.", "The phonons' mesh has 1,089 wavevectors, and a listed mode's share of the heat is that of all its equivalent wavevectors together. The modes nearest Γ also stand for the longer waves that the mesh misses, so their shares, and those of the lowest frequencies, depend on the mesh.", "Tunnelling between branches is in the conductivity, and is left out of the shares of the heat and of the medians.", "An element's sites are numbered in the order in which the structure lists them.", "The heat capacity and the diffusivity too are the vibrations' alone.", "Wavevectors q are in the reciprocal axes of the conventional cell.", "The remaining notes are on the crystal's structure and ground state.", "Without a U, the gap in r²SCAN+rVV10 of a compound with moments on an open d shell can be several times too narrow.", "r²SCAN+rVV10 can choose the wrong magnetic order, or give one to a crystal that really has none."], "values": {"conductivity_W_per_m_K": 3.3, "conductivity_by_axis_W_per_m_K": {"a": 4.6, "b": 4.5, "c": 1.2}, "principal_conductivities_W_per_m_K": [0.84, 4.4, 4.6], "isotopically_pure_conductivity_W_per_m_K": 3.3, "conductivity_in_100_nm_grains_W_per_m_K": 2.3, "conductivity_by_axis_within_one_100_nm_grain_W_per_m_K": {"a": 3.2, "b": 3.1, "c": 0.73}, "frequency_below_which_heat_is_carried_in_100_nm_grains_cm-1": {"50%": 53, "90%": 84}, "percent_of_heat_by_the_lowest_three_branches_in_100_nm_grains": 93, "lattice_thermal_diffusivity_mm2_per_s": 1.6, "isochoric_heat_capacity_MJ_per_m3_K": 2.0, "heat_carriers": {"median_free_path_nm": 39, "median_speed_km_per_s": 3.1, "median_lifetime_ps": 11, "percent_of_heat_capacity_that_carries_half_the_heat": 0.78}, "heat_carriers_along_the_best_direction": {"median_speed_km_per_s": 2.9, "median_lifetime_ps": 10, "percent_of_heat_capacity_that_carries_half_the_heat": 0.42}, "heat_carriers_along_the_worst_direction": {"median_speed_km_per_s": 1.7, "median_lifetime_ps": 31, "percent_of_heat_capacity_that_carries_half_the_heat": 0.08}, "frequency_below_which_heat_is_carried_cm-1": {"50%": 41, "90%": 83}, "percent_of_heat_by_frequency_cm-1": {"0 to 20": 6, "20 to 30": 13, "30 to 40": 30, "40 to 50": 9, "50 to 60": 14, "60 to 70": 12, "70 to 80": 4, "80 to 90": 7, "90 to 100": 1, "over 100": 4}, "percent_of_heat_by_branch": {"1": 25, "2": 31, "3": 40, "4": 1, "5": 1, "6": 0, "7 to 30": 2}, "modes_that_carry_the_most_heat": [{"branch": 3, "at": "q = (1/11, 0, 0)", "equivalent_wavevectors": 2, "frequency_cm-1": 34, "speed_km_per_s": 5.6, "lifetime_ps": 28, "percent_of_heat": 1.9}, {"branch": 3, "at": "q = (0, 1/11, 0)", "equivalent_wavevectors": 2, "frequency_cm-1": 33, "speed_km_per_s": 5.5, "lifetime_ps": 28, "percent_of_heat": 1.9}, {"branch": 3, "at": "q = (1/11, 0, 1/9)", "equivalent_wavevectors": 2, "frequency_cm-1": 34, "speed_km_per_s": 5.5, "lifetime_ps": 28, "percent_of_heat": 1.8}, {"branch": 3, "at": "q = (1/11, 1/11, 0)", "equivalent_wavevectors": 2, "frequency_cm-1": 34, "speed_km_per_s": 5.6, "lifetime_ps": 25, "percent_of_heat": 1.7}, {"branch": 3, "at": "q = (1/11, 1/11, 1/9)", "equivalent_wavevectors": 2, "frequency_cm-1": 35, "speed_km_per_s": 5.5, "lifetime_ps": 24, "percent_of_heat": 1.6}, {"branch": 3, "at": "q = (1/11, 1/11, −1/9)", "equivalent_wavevectors": 2, "frequency_cm-1": 36, "speed_km_per_s": 5.3, "lifetime_ps": 24, "percent_of_heat": 1.2}, {"branch": 3, "at": "q = (0, 0, 1/9)", "equivalent_wavevectors": 2, "frequency_cm-1": 16, "speed_km_per_s": 2.7, "lifetime_ps": 69, "percent_of_heat": 1.2}, {"branch": 3, "at": "q = (0, 1/11, −1/9)", "equivalent_wavevectors": 2, "frequency_cm-1": 34, "speed_km_per_s": 5.3, "lifetime_ps": 22, "percent_of_heat": 1.1}], "heat_capacity_weighted_anharmonic_linewidth_percent_of_frequency": 3.3, "that_linewidth_without_four_phonon_scattering_percent": 1.9, "cubic_forces_at_classical_thermal_displacements_percent_of_harmonic": 22, "four_phonon_percent_of_heat_carrying_phonons_scattering": 7, "tunnelling_percent_of_conductivity": 4}, "structure": {"cell": {"a": 5.939, "b": 5.971, "c": 6.772, "alpha": 81.47, "beta": 73.55, "gamma": 60.52}, "sites": [["Ni", "1a", 0, 0, 0], ["Ni", "1a", 0.3332, 0.3441, 0.0014], ["P", "1a", 0.6251, 0.6572, 0.1618], ["P", "1a", 0.7108, 0.6722, 0.827], ["Se", "1a", 0.0968, 0.3228, 0.7473], ["Se", "1a", 0.2447, 0.0108, 0.2477], ["Se", "1a", 0.7422, 0.0269, 0.7486], ["S", "1a", 0.3914, 0.6734, 0.7688], ["S", "1a", 0.5988, 0.3244, 0.2279], ["S", "1a", 0.9367, 0.664, 0.2277]], "relaxed_in": "r²SCAN+rVV10", "starting_structure": "a calculated one from the Alexandria database"}, "ground_state": {"method": "r²SCAN+rVV10", "program": "dft", "energy_above_hull_meV_per_atom": 5, "magnetic_order": "antiferromagnetic"}, "notes_on_the_results": {"notes": ["The direction of the lowest principal value lies along the normal to a and b.", "The conductivity would be 8% higher without four-phonon scattering, and 2% lower in the relaxation-time approximation.", "Our own correction for the longest sound waves, which phono3py's mesh samples poorly, gives 11% of the conductivity.", "The grains' walls are taken to scatter every phonon. The conductivity in grains includes 0.14 W/(m K) of tunnelling, which was calculated again with the walls' scattering added to the modes' widths. The values by axis within one grain include tunnelling.", "Tunnelling isn't calculated again for the mean values without four-phonon scattering and with one isotope of each element, but is held at 0.14 W/(m K).", "By the fitted force constants, the lowest optical mode at Γ is 92 cm⁻¹, with 74% of its kinetic energy on Se (27% on Se2 and 26% on Se1) and 15% on Ni; and the lowest mode of the waves that double the cell, at q = (0, 0, 1/2), is 22 cm⁻¹, moving the atoms mostly along a, with 46% of its kinetic energy on Se (16% on Se1 and 16% on Se3), 23% on Ni (12% on Ni1 and 12% on Ni2), 18% on S and 12% on P. Under 40 cm⁻¹ the fit can be off by tens of cm⁻¹, and can hide a weak instability. A mode can be low because its atoms are heavy, so these shares needn't show which atom is held most loosely.", "A separate calculation of its harmonic spectrum, by frozen waves, found no imaginary mode at its own wavevectors."]}, "run_times": {"this_property": ["Drawing of randomly displaced supercells: 1 s on 4 vCPUs (AMD EPYC).", "r²SCAN+rVV10 single point, 146 runs (spin-polarised): from 27 s (60 atoms, 6 k-points) to 4.7 min (100 atoms, 12 k-points) on 16 vCPUs (Intel Xeon), summing to 3.6 h.", "PBEsol+U single point (20 atoms, 24 k-points, spin-polarised): 48 s on 4 vCPUs (Intel Xeon).", "PBEsol+U relaxation, 2 runs (20 atoms, spin-polarised): 56 s (100 k-points, 2 steps) and 76 s (24 k-points, 9 steps) on 16 vCPUs (Intel Xeon).", "PBEsol+U single point with band energies, 3 runs (20 atoms, 100 k-points, spin-polarised): from 96 s (bands at 45 k-points) to 2.1 min (bands at 88 k-points) on 16 vCPUs (Intel Xeon), summing to 5.6 min.", "PBEsol+U DFPT permittivity and Born charges with their ground state (20 atoms, 40 k-points, further k-points of its own for the field's response, spin-polarised): 7.0 min on 16 vCPUs (Intel Xeon).", "phono3py and FourPhonon, phonon Boltzmann transport with three-phonon scattering and randomly sampled four-phonon processes, after a fit of force constants to given forces (10 atoms, 1,089 three-phonon q-points): 16 min on 16 vCPUs (AMD EPYC).", "Together these used 66 vCPU-hours."]}}